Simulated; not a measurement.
{"formula": "C30H30N4O8", "space_group": "P-1", "property": "Bader charges", "method": {"name": "r²SCAN+rVV10, with Bader's analysis of the density", "program": "our DFT code", "known_error": "In our tests on over 100 crystals, our DFT code's and VASP's mean charges of an element differed by 0.01 e in the median, and by about 0.3 e at most, in perchlorates, where our DFT code's match a calculation with all the electrons."}, "notes": ["Sites are numbered by element in the order of the structure's list, and are given only where an element's atoms differ by 0.05 e or more.", "A Bader charge is not an oxidation state: in a salt it's usually smaller, and in an alloy it also counts how the atoms share the space.", "Our own script averages the atoms' charges, and gives any maximum of the density on a bond between two like atoms of a non-metal or metalloid to those atoms."], "caution": "The crystal's structure or ground state is in some doubt; see the notes after the results.", "values": {"mean_charges_e": {"C": 0.36, "H": 0.15, "O": -1.23, "N": -1.31}, "charges_of_unlike_sites_e": {"C1": -0.04, "C2": -0.03, "C3": 0.52, "C4": 1.66, "C5": 0.89, "C6": -0.03, "C7": 0.0, "C8": -0.01, "C9": 0.0, "C10": -0.02, "C11": 0.52, "C12": 1.01, "C13": 0.59, "C14": -0.02, "C15": 0.32, "H1": 0.07, "H2": 0.07, "H3": 0.65, "H4": 0.15, "H5": 0.64, "H6": 0.01, "H7": 0.03, "H8": 0.09, "H9": 0.05, "H10": 0.13, "H11": 0.02, "H12": 0.06, "H13": 0.05, "H14": 0.08, "H15": 0.07}, "mean_basin_volumes_Å3": {"C": 8.9, "H": 5.8, "O": 16.8, "N": 12.8}}, "structure": {"cell": {"a": 7.29, "b": 9.558, "c": 9.861, "alpha": 87.89, "beta": 88.5, "gamma": 66.7}, "sites": [["C", "2i", 0.0347, 0.1219, 0.441], ["C", "2i", 0.0593, 0.8635, 0.4329], ["C", "2i", 0.0957, 0.9849, 0.3732], ["C", "2i", 0.2014, 0.3117, 0.1147], ["C", "2i", 0.2021, 0.5695, 0.0533], ["C", "2i", 0.2156, 0.8139, 0.9716], ["C", "2i", 0.2456, 0.4154, 0.0181], ["C", "2i", 0.2516, 0.6611, 0.9508], ["C", "2i", 0.2714, 0.8948, 0.8729], ["C", "2i", 0.27, 0.4249, 0.5685], ["C", "2i", 0.3275, 0.3637, 0.8928], ["C", "2i", 0.3399, 0.6, 0.8261], ["C", "2i", 0.3648, 0.8221, 0.7534], ["C", "2i", 0.4374, 0.9032, 0.6469], ["C", "2i", 0.4445, 0.388, 0.6637], ["H", "2i", 0.0614, 0.2167, 0.3945], ["H", "2i", 0.1044, 0.7587, 0.3779], ["H", "2i", 0.1084, 0.4846, 0.226], ["H", "2i", 0.1482, 0.8638, 0.0668], ["H", "2i", 0.1972, 0.0561, 0.2096], ["H", "2i", 0.1709, 0.3698, 0.604], ["H", "2i", 0.1837, 0.5476, 0.5611], ["H", "2i", 0.2468, 1.0128, 0.8873], ["H", "2i", 0.3265, 0.3844, 0.4676], ["H", "2i", 0.3585, 0.2476, 0.8659], ["H", "2i", 0.3955, 0.0224, 0.6706], ["H", "2i", 0.3755, 0.8972, 0.5487], ["H", "2i", 0.4, 0.1515, 0.3623], ["H", "2i", 0.453, 0.5619, 0.3736], ["H", "2i", 0.4722, 0.7343, 0.321], ["O", "2i", 0.1186, 0.3729, 0.2306], ["O", "2i", 0.1256, 0.6222, 0.1665], ["O", "2i", 0.195, 0.9617, 0.2522], ["O", "2i", 0.2363, 0.1783, 0.0912], ["N", "2i", 0.3739, 0.4495, 0.7994], ["N", "2i", 0.3966, 0.6773, 0.7308]], "relaxed_in": "r²SCAN+rVV10", "starting_structure": "a measured one from the Crystallography Open Database"}, "ground_state": {"method": "r²SCAN+rVV10", "program": "our DFT code", "energy_above_hull_meV_per_atom": 166, "magnetic_order": "none"}, "notes_on_the_results": {"notes": ["The remaining notes are on the crystal's structure and ground state.", "Its volume ends 8% smaller than in the measured structure from which it began. The calculation leaves out thermal and zero-point expansion.", "In our tests on crystals of molecules, so narrow a gap in r²SCAN+rVV10 was typically 25 to 40% narrower than HSE06's, which may itself be too narrow."]}, "run_times": {"this_property": ["Our DFT code, r²SCAN+rVV10 single point with Bader charges (72 atoms, 72 k-points): 57 s on 16 vCPUs (Intel Xeon)."]}}